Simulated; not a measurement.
{"formula": "Li3PuSe3", "space_group": "R-3", "property": "band gap", "method": {"name": "HSE06, without phonons or spin–orbit coupling", "program": "dft", "known_error": "We have no test on such magnets, and in our tests on four magnetic dioxides of actinides HSE06 missed the measured gap by 0.3 eV on average."}, "notes": ["Whether the gap is direct is judged in the zone of the magnetic cell, which is twice as large as the crystal's primitive cell and folds its bands.", "Spin–orbit coupling, which is left out, splits a partly filled f shell, and may change this gap markedly.", "The remaining notes are on the crystal's structure and ground state.", "A partly filled 5f shell has several states in r²SCAN, and a calculation can end in one that is up to 0.1 eV per atom above the lowest, with another gap and another ranking of the magnetic orders.", "r²SCAN puts the filled 5f levels of plutonium too high and the empty ones too low, so the real gap may be much wider than r²SCAN's.", "r²SCAN can choose the wrong magnetic order, or give one to a crystal that really has none."], "caution": "Some of these results are doubtful; see the notes after them.", "values": {"band_gap_eV": 2.59, "gap_type": "indirect, but nearly direct", "least_direct_gap_eV": 2.61, "band_gap_with_spin_orbit_eV": null}, "structure": {"cell": {"a": 7.39, "c": 20.487}, "sites": [["Li", "18f", 0.0086, 0.309, 0.1219], ["Pu", "6c", 0, 0, 0.3338], ["Se", "18f", 0.0037, 0.3609, 0.9157]], "relaxed_in": "r²SCAN", "starting_structure": "a calculated one from the Alexandria database"}, "ground_state": {"method": "r²SCAN", "program": "dft", "energy_above_hull_meV_per_atom": 16, "band_gap_eV": 0.96, "band_gap_with_spin_orbit_eV": 0.82, "magnetic_order": "antiferromagnetic"}, "notes_on_the_results": {"notes": ["HSE06's state is the lower of two that were found with the d or f orbitals filled differently, by 49 meV per atom.", "HSE06 with spin–orbit coupling isn't set up here for magnets. The change that the coupling makes in r²SCAN would leave a gap of 2.45 eV, but what it does to this partly filled shell there needn't hold in HSE06.", "The remaining notes are on the crystal's structure and ground state.", "The ground state's moments on plutonium are the spins alone, without the orbital moments that spin–orbit coupling brings. The real moments on plutonium, and their order, may be quite different, or they may vanish.", "In its magnetic order, a distortion strains the crystal by up to 0.4%, which is averaged out in the structure that is given.", "The ground state's band edges weren't searched for again with spin–orbit coupling, so its gap with that may be too wide."]}, "run_times": {"this_property": ["HSE06 single point with band energies, 2 runs (28 atoms, 18 k-points, bands at 6 k-points, spin-polarised): 16 to 55 min each on 32 vCPUs.", "PBEsol+U single point, 2 runs (28 atoms, 4 k-points, spin-polarised): 31 s to 7.2 min each on 4 vCPUs (Intel Xeon).", "PBEsol+U search for the lowest filling of the orbitals (28 atoms, 4 k-points, spin-polarised, light settings): 11 min on 4 vCPUs (Intel Xeon).", "Together these used 40 vCPU-hours."]}}